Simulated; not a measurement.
{"material": "amorphous Ga₂₃Se₇₀Te₇", "family": "selector and phase-change alloys", "design": {"base": "Se", "second": "Ga", "second_percent": 23, "third": "Te", "third_percent": 7, "fourth": null, "fourth_percent": 0}, "nominal_atomic_percent": {"Ga": 23.0, "Se": 70.0, "Te": 7.0}, "method": "One cell of this glass, which learned potentials quenched from the melt and DFT then relaxed. One cell's values scatter about the glass's. The melts were cooled under a load, which was chosen to bring six trial glasses near their measured densities. So fast a quench leaves more disorder than a real glass has, and the composition may really crystallise or unmix. VASP then calculated the cells in r²SCAN+rVV10 at one k-point, without spin. A cell counts as relaxed if no force is over 0.15 eV/Å. A learned potential proposes how the ions follow a strain or a field, and directions in which it slides are pinned. That can leave one cell's modulus a fifth too high. The moduli are Voigt's averages, an upper bound. Neighbours are counted within 0.4 Å of the sum of their covalent radii but not across four-membered rings, and their means are over the atoms. The mean bond length averages each kind of bond's median. The formation energy is from the elements' crystals and molecules, whose runs had their own cutoff and k-meshes, with no correction. The electrons' responses are plain r²SCAN's. The spectrum is of independent electrons on a finer mesh, with the empty bands raised by HSE06's shift. Tauc's line is fitted where α is 100,000 to 400,000 per cm. The index is at 1550 nm, from that spectrum alone. The index leaves out the defects' absorption, below the Tauc gap or under 0.25 eV in r²SCAN. A nearly gapless cell's index can be a fifth from the others'.", "check_against_measurements": {"summary": "Against measurements on chalcogenide films and glasses, this method's mean error, and its root-mean-square error in a change, were: density 3% low and 4% (32 cases, and 1 with no value); Young's modulus 14% low and 20% (32 cases); index 7% high and 11% (18 cases); dielectric constant κ 4% high and 24% (8 cases, and 2 with no value); Tauc gap 22% low and 29% (27 cases). Over amorphous materials of all sorts, they were 1% high and 2% for 50 bond lengths, and 1% high and 13% for 53 coordination numbers. Between like materials the Tauc gap did no better than predicting no change. There were too few cases to judge dielectric constant κ. No formation energy or thermal conductivity was compared.", "properties": {"density": {"bar": "met", "least_change_taken_as_resolved": "10%"}, "Young's modulus": {"bar": "missed, with an error in a change of 20%, against a bar of 13% and 44% for predicting no change", "least_change_taken_as_resolved": "22%"}, "refractive index": {"bar": "missed, with an error in a change of 11%, against a bar of 3.5% and 22% for predicting no change", "least_change_taken_as_resolved": "13%"}, "mean bond length": {"bar": "missed, with an error in a change of 2.7% among films, against a bar of 2% and 22% for predicting no change", "least_change_taken_as_resolved": "4%"}, "mean coordination number": {"bar": "missed, with an error in a change of 13% (15% among films), against a bar of 10% and 69% for predicting no change", "least_change_taken_as_resolved": "17%"}}, "failed": {"Tauc gap, between like materials": "an error in a change of 29%, against a bar of 9% and 24% for predicting no change"}}, "atoms_in_the_cell": {"Ga": 22, "Se": 68, "Te": 7}, "density_g_per_cm3": 4.462, "youngs_modulus_gpa": 18.85, "mean_coordination": 2.701, "mean_bond_length_angstrom": 2.437, "formation_energy_ev_per_atom": -0.301, "bulk_modulus_gpa": 13.609, "shear_modulus_gpa": 7.426, "failures": [], "structure_from_the_learned_potential": {"cubic_cell_side_angstrom": 14.071, "positions_angstrom": {"Ga": [[12.108, 14.037, 11.156], [11.032, 6.071, 4.455], [1.782, 13.431, 11.699], [3.228, 7.364, 10.29], [9.451, 1.6, 9.568], [9.231, 7.996, 7.294], [6.058, 8.537, 11.344], [13.357, 0.434, 0.826], [6.469, 6.234, 9.293], [12.294, 9.564, 5.683], [9.394, 11.315, 6.32], [5.875, 13.339, 1.375], [12.15, 8.069, 13.848], [5.394, 11.934, 12.609], [2.398, 9.717, 11.996], [9.188, 4.199, 7.345], [13.52, 4.73, 13.76], [13.143, 11.242, 13.153], [10.523, 2.468, 13.137], [11.802, 13.548, 7.481], [9.637, 7.868, 1.713], [2.344, 12.022, 0.92]], "Se": [[9.946, 8.472, 9.547], [2.304, 1.322, 10.436], [6.43, 14.038, 13.19], [12.933, 6.665, 10.798], [8.859, 13.316, 9.84], [6.616, 3.315, 4.543], [12.865, 10.444, 7.947], [0.456, 8.999, 5.14], [1.29, 8.709, 10.159], [4.561, 4.836, 6.591], [10.459, 0.363, 5.712], [13.803, 12.317, 11.029], [13.935, 12.441, 7.17], [13.415, 4.429, 11.353], [5.616, 14.047, 9.315], [11.567, 9.717, 12.291], [2.498, 6.618, 3.265], [4.02, 7.997, 12.595], [1.129, 10.162, 14.007], [7.071, 10.639, 11.537], [5.155, 12.142, 6.344], [9.544, 1.046, 0.725], [11.252, 4.671, 8.433], [7.678, 12.588, 2.77], [12.832, 1.641, 12.737], [0.75, 1.229, 6.23], [10.002, 13.169, 11.897], [4.282, 8.652, 5.658], [11.001, 11.149, 4.601], [0.182, 6.975, 14.025], [11.223, 4.331, 0.668], [2.648, 2.146, 5.331], [1.799, 0.06, 13.975], [1.588, 12.252, 3.161], [0.536, 1.612, 2.642], [6.014, 11.842, 8.516], [9.071, 3.069, 11.406], [11.705, 9.094, 1.974], [4.389, 0.821, 2.44], [7.768, 9.094, 0.89], [2.712, 5.07, 9.869], [8.964, 6.591, 3.517], [12.373, 12.389, 0.998], [11.901, 1.288, 9.138], [10.497, 3.795, 5.301], [3.439, 11.747, 11.135], [8.432, 13.481, 6.465], [7.231, 6.443, 11.507], [10.278, 6.445, 13.752], [3.525, 13.342, 3.969], [4.641, 11.241, 0.796], [5.104, 8.209, 8.992], [11.434, 1.72, 1.956], [3.404, 0.381, 8.591], [3.891, 8.474, 3.339], [10.728, 11.612, 8.577], [5.876, 5.378, 3.602], [2.787, 4.295, 13.032], [13.198, 1.716, 4.515], [7.696, 6.09, 7.164], [2.371, 4.37, 6.209], [1.303, 3.565, 0.745], [7.778, 9.637, 6.509], [11.432, 7.411, 6.439], [7.856, 2.409, 7.971], [3.325, 10.654, 6.348], [13.201, 5.519, 3.542], [6.288, 3.455, 0.399]], "Te": [[8.826, 2.822, 3.496], [4.902, 4.062, 9.121], [4.401, 4.805, 1.591], [8.879, 11.37, 0.899], [10.427, 6.105, 10.369], [4.559, 2.367, 12.867], [0.073, 7.785, 2.861]]}}, "structure_relaxed_by_dft": {"cubic_cell_side_angstrom": 14.263, "positions_angstrom": {"Ga": [[12.241, 14.186, 11.382], [11.04, 6.186, 4.406], [1.868, 13.572, 11.622], [3.394, 7.374, 10.574], [9.615, 1.676, 9.835], [9.386, 8.199, 7.393], [6.201, 8.702, 11.539], [12.969, 0.394, 0.85], [6.737, 6.381, 9.543], [12.345, 9.787, 5.665], [9.466, 11.638, 6.48], [5.831, 13.313, 1.439], [12.46, 8.112, 14.084], [5.441, 12.04, 12.845], [2.572, 9.882, 12.025], [9.381, 4.326, 7.459], [13.633, 4.772, 13.964], [13.414, 11.282, 13.192], [10.602, 2.52, 13.445], [11.925, 13.818, 7.74], [9.859, 7.905, 1.612], [2.375, 12.202, 0.697]], "Se": [[10.358, 8.655, 9.552], [1.974, 1.209, 10.19], [6.508, 14.089, 13.541], [13.371, 6.619, 10.892], [8.928, 13.574, 10.084], [6.58, 3.304, 4.65], [12.849, 10.632, 7.99], [0.349, 9.385, 5.084], [1.481, 8.756, 10.25], [4.7, 4.951, 7.066], [10.745, 0.448, 5.841], [13.968, 12.481, 11.138], [13.973, 12.628, 7.282], [13.636, 4.381, 11.574], [5.061, 0.542, 8.257], [11.898, 9.649, 12.414], [2.378, 6.614, 3.616], [4.165, 8.187, 12.815], [1.235, 10.269, 14.022], [7.213, 10.766, 11.923], [5.309, 12.026, 6.042], [9.543, 1.081, 0.755], [11.511, 4.826, 8.416], [7.643, 12.848, 3.038], [12.912, 1.616, 13.027], [1.001, 1.272, 5.748], [10.152, 13.222, 12.064], [4.236, 8.605, 5.979], [11.091, 11.552, 4.679], [0.265, 6.953, 14.262], [11.359, 4.475, 0.709], [2.863, 2.575, 5.329], [2.17, 0.027, 13.853], [1.274, 12.658, 2.824], [0.805, 1.112, 2.057], [6.009, 12.661, 8.195], [9.277, 3.195, 11.637], [11.897, 9.115, 1.999], [4.43, 0.498, 2.757], [8.075, 9.447, 0.977], [3.039, 4.999, 10.448], [9.004, 6.604, 3.319], [12.627, 12.353, 0.907], [12.061, 1.339, 9.411], [10.548, 3.911, 5.318], [3.632, 11.917, 11.149], [8.61, 13.875, 6.31], [7.615, 6.762, 11.682], [10.519, 6.461, 13.867], [3.336, 13.104, 4.001], [4.622, 11.257, 0.832], [5.244, 8.263, 9.223], [11.315, 1.342, 2.315], [2.739, 0.064, 8.301], [3.881, 8.394, 3.653], [10.714, 11.919, 8.717], [5.845, 5.439, 3.89], [2.409, 3.719, 13.33], [13.849, 1.959, 3.982], [7.883, 6.244, 7.34], [2.504, 4.474, 6.733], [1.096, 3.628, 1.097], [7.932, 9.87, 6.644], [11.501, 7.605, 6.331], [8.07, 2.541, 8.213], [3.414, 10.706, 6.539], [13.293, 5.641, 3.671], [6.277, 4.088, 0.055]], "Te": [[8.793, 2.9, 3.578], [5.242, 4.115, 9.552], [4.589, 5.085, 1.702], [9.339, 11.387, 1.931], [10.84, 6.285, 10.369], [4.554, 2.259, 13.662], [0.127, 7.855, 3.011]]}}, "run_times": ["melt and quench on a learned NEP in LAMMPS, and an anneal on PET-MAD-S 1.6, 6 runs (97 to 103 atoms): 830 to 1,284 s each on 4 vCPUs (AMD EPYC, Intel Xeon).", "r²SCAN+rVV10 relaxation in VASP, 6 runs (97 to 103 atoms): 1,358 to 4,707 s each on 16 vCPUs (AMD EPYC).", "r²SCAN response to a field in VASP, with no result, 3 runs: 90 to 139 s each on 16 vCPUs (AMD EPYC).", "r²SCAN+rVV10 elastic constants in VASP, 6 runs (97 to 103 atoms): 694 to 3,261 s each on 16 vCPUs (AMD EPYC, Intel Xeon).", "HSE06 levels in VASP, 4 runs (97 to 103 atoms): 144 to 1,533 s each on 16 vCPUs (AMD EPYC, Intel Xeon).", "r²SCAN optical spectrum in VASP, 4 runs (97 to 103 atoms): 355 to 662 s each on 16 vCPUs (AMD EPYC, Intel Xeon).", "r²SCAN response to a field in VASP (103 atoms): 2,913 s on 16 vCPUs (AMD EPYC).", "r²SCAN+rVV10 force constants in VASP (103 atoms): 500 s on 16 vCPUs (Intel Xeon)."]}